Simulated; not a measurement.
{"series": "Permittivity and gap: a (111) superlattice of perovskite SrTiO₃ and SrSnO₃, stress-free", "what_changes": "the number of planes of each", "about": "These values are gathered from the members' own records, and the series may have further members that aren't given here. A pair of members is compared in the methods that have both. The methods disagree on it if two put it in opposite orders, each by more than any stated margin, and it's otherwise too close to tell if one is within that margin. Signs are counted likewise. A percentage is null where the mean size is within the margin. Agreement between methods doesn't show that they're right.", "quantities": [{"quantity": "1000 over the mean static permittivity", "methods_and_checks": [{"for": ["SrTiO₃ alone"], "about": "DFT in VASP at 0 K, in small ordered cells, from structures that the learned potential PET-MAD proposed. Each functional has its own relaxations. A ferroelectric cell's permittivity is that of one frozen domain. So a dopant or strain that makes it more polar can lower it here, and yet raise it at room temperature, by bringing the Curie point nearer. No such permittivity has a check against measurements. Of the checks against measurements that bear on such cells, r²SCAN+rVV10 passed 2 and missed 2, as the members' records say. Undoped SrTiO₃ is slightly ferroelectric here in r²SCAN+rVV10 and PBEsol, but not in the LDA, so a change that undoes this can raise its permittivity. The real crystal isn't polar even when cold, because of its ions' quantum motion, which is left out here."}, {"for": ["3 and 1", "1 and 1", "2 and 2"], "about": "DFT in VASP at 0 K, in small ordered cells, from structures that the learned potential PET-MAD proposed. Each functional has its own relaxations. A ferroelectric cell's permittivity is that of one frozen domain. So a dopant or strain that makes it more polar can lower it here, and yet raise it at room temperature, by bringing the Curie point nearer. No such permittivity has a check against measurements. Of the checks against measurements that bear on such cells, r²SCAN+rVV10 passed 2 and missed 2, as the members' records say. None was of a superlattice. Undoped SrTiO₃ is slightly ferroelectric here in r²SCAN+rVV10 and PBEsol, but not in the LDA, so a change that undoes this can raise its permittivity. The real crystal isn't polar even when cold, because of its ions' quantum motion, which is left out here."}], "members": [{"member": "SrTiO₃ alone", "note": "By formal charges, its ions' shifts give a polarisation in µC/cm² of 8.6 in r²SCAN+rVV10, 13.5 in PBEsol and 0 in the LDA. Its own record lists a doubt.", "r²SCAN+rVV10": 1.5, "PBEsol": 3.1, "LDA": 1.5}, {"member": "3 and 1", "note": "Its own record lists a doubt.", "r²SCAN+rVV10": 9.1, "PBEsol": 6.6, "LDA": 11.7}, {"member": "1 and 1", "r²SCAN+rVV10": 35.1, "PBEsol": 31.8, "LDA": 35.4}, {"member": "2 and 2", "r²SCAN+rVV10": 18.3, "PBEsol": 15.6, "LDA": 21.2}], "agreement": {"margin": 0.5, "all methods": {"on_each_member's_sign": {"agree": 4, "disagree": 0}, "on_each_pair's_order": {"agree": 6, "disagree": 0}}, "PBEsol against r²SCAN+rVV10": {"on_each_member's_sign": {"agree": 4, "disagree": 0}, "on_each_pair's_order": {"agree": 6, "disagree": 0}, "mean_difference": -1.73, "mean_absolute_difference_as_percent_of_the_mean_size": 15.8, "mean_absolute_difference_in_changes_between_members_as_percent_of_their_mean_size": 13.5}, "LDA against r²SCAN+rVV10": {"on_each_member's_sign": {"agree": 4, "disagree": 0}, "on_each_pair's_order": {"agree": 6, "disagree": 0}, "mean_difference": 1.45, "mean_absolute_difference_as_percent_of_the_mean_size": 9.1, "mean_absolute_difference_in_changes_between_members_as_percent_of_their_mean_size": 10.0}}}, {"quantity": "the gap, in eV", "methods_and_checks": [{"for": ["SrTiO₃ alone"], "about": "DFT in VASP at 0 K, in small ordered cells, from structures that the learned potential PET-MAD proposed. Each functional has its own relaxations, but for the hybrids and any G₀W₀, which are on the r²SCAN+rVV10 structures. Of the checks against measurements that bear on such cells, HSE06 passed 1 and missed none, as the members' records say."}, {"for": ["3 and 1", "1 and 1", "2 and 2"], "about": "DFT in VASP at 0 K, in small ordered cells, from structures that the learned potential PET-MAD proposed. Each functional has its own relaxations, but for the hybrids and any G₀W₀, which are on the r²SCAN+rVV10 structures. Of the checks against measurements that bear on such cells, HSE06 passed 1 and missed none, as the members' records say. None was of a superlattice."}], "members": [{"member": "SrTiO₃ alone", "note": "Its own record lists a doubt.", "r²SCAN+rVV10": 2.38, "PBEsol": 2.12, "LDA": 1.98, "HSE06": 3.49, "dielectric-dependent hybrid": 3.42}, {"member": "3 and 1", "note": "Its own record lists a doubt.", "r²SCAN+rVV10": 2.84, "PBEsol": 2.46, "LDA": 2.5, "HSE06": 4.01, "dielectric-dependent hybrid": 4.08}, {"member": "1 and 1", "r²SCAN+rVV10": 3.65, "PBEsol": 3.15, "LDA": 3.31, "HSE06": 4.82, "dielectric-dependent hybrid": 5.09}, {"member": "2 and 2", "r²SCAN+rVV10": 3.15, "PBEsol": 2.77, "LDA": 2.82, "HSE06": 4.35, "dielectric-dependent hybrid": 4.58}], "agreement": {"margin": 0.02, "all methods": {"on_each_member's_sign": {"agree": 4, "disagree": 0}, "on_each_pair's_order": {"agree": 6, "disagree": 0}}, "PBEsol against r²SCAN+rVV10": {"on_each_member's_sign": {"agree": 4, "disagree": 0}, "on_each_pair's_order": {"agree": 6, "disagree": 0}, "mean_difference": -0.38, "mean_absolute_difference_as_percent_of_the_mean_size": 12.6, "mean_absolute_difference_in_changes_between_members_as_percent_of_their_mean_size": 17.5}, "LDA against r²SCAN+rVV10": {"on_each_member's_sign": {"agree": 4, "disagree": 0}, "on_each_pair's_order": {"agree": 6, "disagree": 0}, "mean_difference": -0.352, "mean_absolute_difference_as_percent_of_the_mean_size": 11.7, "mean_absolute_difference_in_changes_between_members_as_percent_of_their_mean_size": 5.1}, "HSE06 against r²SCAN+rVV10": {"on_each_member's_sign": {"agree": 4, "disagree": 0}, "on_each_pair's_order": {"agree": 6, "disagree": 0}, "mean_difference": 1.16, "mean_absolute_difference_as_percent_of_the_mean_size": 38.7, "mean_absolute_difference_in_changes_between_members_as_percent_of_their_mean_size": 6.6}, "dielectric-dependent hybrid against r²SCAN+rVV10": {"on_each_member's_sign": {"agree": 4, "disagree": 0}, "on_each_pair's_order": {"agree": 6, "disagree": 0}, "mean_difference": 1.29, "mean_absolute_difference_as_percent_of_the_mean_size": 42.8, "mean_absolute_difference_in_changes_between_members_as_percent_of_their_mean_size": 33.7}}}, {"quantity": "1000 over the static permittivity normal to the layers", "methods_and_checks": ["DFT in VASP at 0 K, in small ordered cells, from structures that the learned potential PET-MAD proposed. Each functional has its own relaxations. A ferroelectric cell's permittivity is that of one frozen domain. So a dopant or strain that makes it more polar can lower it here, and yet raise it at room temperature, by bringing the Curie point nearer. No such permittivity has a check against measurements. Of the checks against measurements that bear on such cells, r²SCAN+rVV10 passed 2 and missed 2, as the members' records say. None was of a superlattice. Undoped SrTiO₃ is slightly ferroelectric here in r²SCAN+rVV10 and PBEsol, but not in the LDA, so a change that undoes this can raise its permittivity. The real crystal isn't polar even when cold, because of its ions' quantum motion, which is left out here."], "members": [{"member": "3 and 1", "note": "Its own record lists a doubt.", "r²SCAN+rVV10": 17.3, "PBEsol": 16.0, "LDA": 20.2}, {"member": "1 and 1", "r²SCAN+rVV10": 37.1, "PBEsol": 33.8, "LDA": 37.5}, {"member": "2 and 2", "r²SCAN+rVV10": 31.2, "PBEsol": 27.6, "LDA": 31.6}], "agreement": {"margin": 0.5, "all methods": {"on_each_member's_sign": {"agree": 3, "disagree": 0}, "on_each_pair's_order": {"agree": 3, "disagree": 0}}, "PBEsol against r²SCAN+rVV10": {"on_each_member's_sign": {"agree": 3, "disagree": 0}, "on_each_pair's_order": {"agree": 3, "disagree": 0}, "mean_difference": -2.73, "mean_absolute_difference_as_percent_of_the_mean_size": 9.6, "mean_absolute_difference_in_changes_between_members_as_percent_of_their_mean_size": 11.6}, "LDA against r²SCAN+rVV10": {"on_each_member's_sign": {"agree": 3, "disagree": 0}, "on_each_pair's_order": {"agree": 3, "disagree": 0}, "mean_difference": 1.23, "mean_absolute_difference_as_percent_of_the_mean_size": 4.3, "mean_absolute_difference_in_changes_between_members_as_percent_of_their_mean_size": 12.6}}}, {"quantity": "the permittivity between fields of ±1 MV/cm normal to the layers", "methods_and_checks": ["DFT in VASP at 0 K, in small ordered cells, from structures that the learned potential PET-MAD proposed. Each functional has its own relaxations. Of the checks against measurements that bear on such cells, r²SCAN+rVV10 passed none and missed 1, as the members' records say. None was of a superlattice."], "members": [{"member": "3 and 1", "note": "Its own record lists a doubt.", "r²SCAN+rVV10": 57.5, "PBEsol": 61.9, "LDA": 49.4}, {"member": "1 and 1", "r²SCAN+rVV10": 27.0, "PBEsol": 29.5, "LDA": 26.6}, {"member": "2 and 2", "r²SCAN+rVV10": 32.1, "PBEsol": 36.4, "LDA": 31.7}], "agreement": {"margin": 1.5, "all methods": {"on_each_member's_sign": {"agree": 3, "disagree": 0}, "on_each_pair's_order": {"agree": 3, "disagree": 0}}, "PBEsol against r²SCAN+rVV10": {"on_each_member's_sign": {"agree": 3, "disagree": 0}, "on_each_pair's_order": {"agree": 3, "disagree": 0}, "mean_difference": 3.73, "mean_absolute_difference_as_percent_of_the_mean_size": 9.6, "mean_absolute_difference_in_changes_between_members_as_percent_of_their_mean_size": 6.2}, "LDA against r²SCAN+rVV10": {"on_each_member's_sign": {"agree": 3, "disagree": 0}, "on_each_pair's_order": {"agree": 3, "disagree": 0}, "mean_difference": -2.97, "mean_absolute_difference_as_percent_of_the_mean_size": 7.6, "mean_absolute_difference_in_changes_between_members_as_percent_of_their_mean_size": 25.2}}}]}